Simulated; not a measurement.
{"formula": "Na4AgF5", "space_group": "Immm", "property": "point defect", "of": {"defect": "S on F's site", "site": ["F", "2d", 0.5, 0, 0.5]}, "method": {"name": "HSE06 supercell at one k-point, with the atoms held where r²SCAN left them after a search in PBEsol, and corrected for its size", "program": "VASP 6.6.1, with our DFT code for the band gap and the permittivities, and pydefect 0.10.1 for the correction", "known_error": "Only two deep acceptors' levels were checked, which were 0.06 and 0.13 eV deeper than measured; it binds localised holes less deeply than our study in r²SCAN, by up to 2 eV in the widest gaps."}, "notes": ["Charges from +1 to −1 were calculated, in a supercell of 60 atoms whose images lie 9.8 Å apart. There, at one mean-value k-point, away from Γ, VASP relaxed twelve defect structures with PBEsol, and then, with r²SCAN, the best at each charge that the defect held. A relaxation stops, often at its first step in the second functional, once it is predicted to gain under 4 meV more in the first or 8 meV in the second, and that gain is counted. One that runs out of steps may have up to 50 meV left. The size correction (after Kumagai and Oba) uses a static permittivity of 5.4 to 6.7 by axis. Of three sites it is on the one that is lowest at a charge of −1, by 0.23 and 2.35 eV in PBEsol. Its other charges were started only there, and on another site its levels may differ.", "Only the nearest neighbours are listed, so longer bonds may be left out.", "The remaining notes are on the crystal's structure and ground state.", "r²SCAN puts Cu's and Ag's filled d levels too high, so such a compound's gap is typically 1 to 2 eV too narrow, and can close."], "caution": "Some of these results are doubtful; see the notes after them.", "values": {"host_band_gap_eV": 3.68, "stable_charges": [0, -1], "further_charges_may_be_stable": true, "transition_levels": [{"charges": "0/-1", "above_valence_band_eV": 1.49, "below_conduction_band_eV": 2.19}]}, "structure": {"cell": {"a": 3.266, "b": 4.675, "c": 16.746}, "sites": [["Na", "4i", 0, 0, 0.2043], ["Na", "4i", 0, 0, 0.3977], ["Ag", "2a", 0, 0, 0], ["F", "2d", 0.5, 0, 0.5], ["F", "4j", 0.5, 0, 0.1116], ["F", "4j", 0.5, 0, 0.3012]], "relaxed_in": "r²SCAN", "starting_structure": "a calculated one, made by putting other elements into a structure from the Materials Project or the Crystallography Open Database and relaxing it with the learned potential PET-OMat"}, "ground_state": {"method": "r²SCAN", "program": "our DFT code", "energy_above_hull_meV_per_atom": 15, "magnetic_order": "none"}, "notes_on_the_results": {"notes": ["VASP then ran HSE06 on three of the defect's structures and on the perfect cell, with the atoms held. Those are the states that were stable in r²SCAN or might become so, and the hybrid hasn't tested any other charge. The valence-band top is the perfect cell's highest level, moved by r²SCAN's step from its k-point to the true top, and the gap of 3.7 eV is HSE06's by our DFT code.", "As the Fermi level rises through the gap, the defect's charge goes from 0 to −1. (0/−1) lies 1.49 eV above the valence-band top and 2.19 eV below the conduction-band bottom. No positive state was found to be stable in the gap (but no starting structure put a second hole into the first one's distortion).", "Counting from the valence-band top, the study from r²SCAN's energies, in the same gap, has (0/−1) at 1.96 eV. That study's energy at a charge of 0 isn't plain r²SCAN's, whose self-interaction tends to spread a carrier. The trapped hole's energy is taken from its orbital, as calculated in the same structure without that carrier.", "At a charge of −1, it has 2 Ag at 2.34 Å and 4 Na at 2.56 Å, where F had 2 Ag at 2.34 Å and 4 Na at 2.37 Å. At a charge of 0, with one unpaired electron and 81% of the atoms' spin on two Ag and one S, it has 2 Ag at 2.33 Å and 4 Na at 2.57 Å, where F had 2 Ag at 2.34 Å and 4 Na at 2.37 Å.", "With self-interaction taken out, the study in r²SCAN traps a hole 1.96 eV from the valence-band top, at a charge of 0. Methods can differ by half an eV or more on such a carrier, even on one structure.", "At a charge of +1, r²SCAN's own state would be stable. It is left out, since this method can't put a further hole's energy on the same footing as the trapped first one's, so the defect may well turn positive.", "HSE06 often makes so wide a gap too narrow, by a few tenths of an eV or, in the widest, by over 2 eV, so levels may lie further from one edge or both than is given, and one just inside the true gap may be missed."]}, "run_times": {"this_property": ["Our DFT code, r²SCAN single point (10 atoms, 80 k-points): 6 s on 4 vCPUs (Intel Xeon).", "Our DFT code, HSE06 single point with band energies (10 atoms, 100 k-points, bands at 1 k-point): 17 s on 16 vCPUs (AMD EPYC).", "Our DFT code, r²SCAN single point with band energies (10 atoms, 200 k-points, bands at 4 k-points): 12 s on 4 vCPUs (Intel Xeon).", "Our DFT code, r²SCAN DFPT Γ-point phonons, permittivity and Born charges with their ground state (10 atoms, 80 k-points, further k-points of its own for the field's response): 33 s on 16 vCPUs (Intel Xeon).", "pydefect, finite-size charge corrections, 17 runs: 2 to 3 s each on 4 vCPUs, summing to 37 s.", "Its runs, timed or not, include those on the perfect crystal, and the semilocal search for the defect's structures."]}}